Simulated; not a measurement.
{"material": "Ni(111) on CaO(110) (rock salt structure)", "family": "metal films on oxides and halides", "design": {"metal": "Ni(111)", "substrate": "CaO(110)"}, "interface": "Ni(111) on CaO(110) (rock salt structure)", "metal_structure": "fcc", "model": "A clean film on a clean face, at 0 K. It is strained to a common cell with at least six of its atoms to a layer, and never to a smaller one or a multiple of that, even where the two lattices match, so it usually meets the face at many different sites. The work of adhesion is the work to part them, or twice the metal's surface energy if that is less. The contact angle follows from it by the Young–Dupré equation.", "method": "r²SCAN+rVV10 with PAW at 450 eV, in the DFT code. The learned potential PET-MAD searched for the face's reconstruction and the film's placing, and DFT relaxed the lowest that it found, with the ceramic's lower half held and the film's outer layers rigid. There is no dipole correction. Each material's crystal and surface energy, and an insulator's band edges, were calculated once beforehand, and aren't among this design's timed runs.", "check_against_measurements": {"summary": "The work of adhesion was compared with published wetting, mostly read at second hand (Harding 1970, Ogino 1973, Li 1992, Gladkikh 2015, and others). Nearly all is of liquid drops, whose works were divided by 0.78, the median ratio of the liquids' measured tensions to the calculated surface energies. On 46 pairs, changes were 0.73 J/m² off, against 0.84 for predicting none, but changes of substrate alone were no better than predicting none, and Fe, Co and Ni on silica came out about 1 J/m² too low. So the least change is supported only for a change of metal. A single contact angle, fitted to all pairs, does better, at 0.60. Pairs that reacted in the laboratory were left out, though some are allowed here, such as Ti on MgO. The angle was not scored, and the height and the barrier are unchecked. Three pairs that were found later, on Y₂O₃ and BaTiO₃, were missed by 0.4 to 0.6 J/m², and leave those figures nearly as they are. Only 16 of the listed crystals were compared, so the rest are unchecked, as are films of Sb, Bi and compounds.", "properties": {"work of adhesion": {"bar": "missed, with an error in a change of 0.73 J/m² where at most 0.45 was allowed, and 73% of signs right where 80% were needed", "least_change_taken_as_resolved": "0.8 J/m²"}}, "failed": {"a work of adhesion's change between two substrates": "an error in a change of 0.68 J/m², against a bar of 0.45 and 0.60 for predicting no change"}}, "warnings": ["The pair was screened for reactions by a potential with no spin, which can miss this metal's."], "work_of_adhesion_J_per_m2": 1.67, "work_to_part_J_per_m2": 1.67, "work_to_part_before_sides_relax_J_per_m2": 2.34, "work_to_part_by_PET_MAD_J_per_m2": 1.46, "given_back_as_sides_relax_J_per_m2": {"film": 0.58, "ceramic": 0.09}, "contact_angle_degrees": 109, "metal_surface_energy_J_per_m2": 2.47, "ceramic_surface_energy_mean_of_both_faces_J_per_m2": 1.89, "first_layer_above_highest_ceramic_atom_angstrom": 2.28, "first_layer_to_nearest_ceramic_atom": {"Ni–Ca": {"least_angstrom": 2.61, "mean_angstrom": 2.92, "film_atoms": 16, "film_atoms_near_the_least": 10, "near_means_within_angstrom": 0.35}, "Ni–O": {"least_angstrom": 1.96, "mean_angstrom": 2.82, "film_atoms": 16, "film_atoms_near_the_least": 5, "near_means_within_angstrom": 0.35}}, "in_the_top_angstrom_of_a_cell_of_the_bare_face": "1 Ca and 1 O", "area_angstrom2": 80.8, "film_principal_strains": [-0.0049, -0.025], "angle_as_laid_between_film_shortest_in_plane_bond_and_face_shortest_repeat_degrees": 29.5, "k_mesh": [5, 2, 1], "electron_barrier_with_HSE06_edges_eV": 2.37, "ceramic_HSE06_gap_on_its_mesh_eV": 5.31, "barrier_range_over_the_middle_atoms_eV": 0.58, "barrier_definition": "The bulk's HSE06 conduction edge, lined up on the electrostatic potential at the slab's middle atoms, less the slab's r²SCAN+rVV10 Fermi level. The range is the span of those atoms' line-ups. That span is between single sites of a thin, relaxed slab, and isn't the mean's error. In 173 test designs the innermost atoms alone moved the mean by at most about 0.25 eV.", "bulk_HSE06_and_r2SCAN_edges_seconds_on_16_CPUs": 8, "structure_relaxed_by_PET_MAD": {"cell_angstrom": [[0.0, 4.78, 0.0], [-16.899, 0.0, 0.0], [0.0, 0.0, 25.989]], "elements": ["Ca", "Ca", "Ca", "Ca", "Ca", "O", "O", "O", "O", "O", "Ca", "Ca", "Ca", "Ca", "Ca", "O", "O", "O", "O", "O", "Ca", "Ca", "Ca", "Ca", "Ca", "O", "O", "O", "O", "O", "Ca", "Ca", "Ca", "Ca", "Ca", "O", "O", "O", "O", "O", "Ca", "Ca", "Ca", "Ca", "Ca", "O", "O", "O", "O", "O", "Ni", "Ni", "Ni", "Ni", "Ni", "Ni", "Ni", "Ni", "Ni", "Ni", "Ni", "Ni", "Ni", "Ni", "Ni", "Ni", "Ni", "Ni", "Ni", "Ni", "Ni", "Ni", "Ni", "Ni", "Ni", "Ni", "Ni", "Ni", "Ni", "Ni", "Ni", "Ni", "Ni", "Ni", "Ni", "Ni", "Ni", "Ni", "Ni", "Ni", "Ni", "Ni", "Ni", "Ni", "Ni", "Ni", "Ni", "Ni", "Ni", "Ni", "Ni", "Ni", "Ni", "Ni", "Ni", "Ni", "Ni", "Ni", "Ni", "Ni", "Ni", "Ni", "Ni", "Ni"], "positions_angstrom": [[-11.832, 2.391, 5.5], [-8.452, 2.391, 5.5], [-5.073, 2.391, 5.5], [-1.693, 2.391, 5.5], [-15.212, 2.391, 5.5], [-11.828, 4.779, 5.531], [-8.449, 4.779, 5.531], [-5.069, 4.779, 5.531], [-1.689, 4.779, 5.531], [-15.208, 4.779, 5.531], [-13.518, 4.778, 7.042], [-10.138, 4.778, 7.042], [-6.759, 4.778, 7.042], [-3.379, 4.778, 7.042], [-16.898, 4.778, 7.042], [-13.52, 2.39, 7.043], [-10.14, 2.39, 7.043], [-6.76, 2.39, 7.043], [-3.38, 2.39, 7.043], [-0.001, 2.39, 7.043], [-11.829, 2.39, 8.796], [-8.45, 2.39, 8.796], [-5.07, 2.39, 8.796], [-1.69, 2.39, 8.796], [-15.209, 2.39, 8.796], [-11.829, 0.0, 8.796], [-8.45, 0.0, 8.796], [-5.07, 0.0, 8.796], [-1.69, 0.0, 8.796], [-15.209, 0.0, 8.796], [-13.539, 0.072, 10.529], [-10.117, 0.078, 10.535], [-6.745, -0.012, 10.471], [-3.377, -0.113, 10.531], [-16.916, -0.023, 10.469], [-13.528, 2.461, 10.491], [-10.127, 2.467, 10.497], [-6.756, 2.38, 10.447], [-3.378, 2.277, 10.485], [-0.005, 2.369, 10.446], [-11.828, 2.519, 12.092], [-8.419, 2.519, 12.082], [-5.076, 2.214, 12.066], [-1.679, 2.197, 12.074], [-15.232, 2.5, 12.07], [-11.835, 4.928, 12.122], [-8.341, 4.941, 12.141], [-5.103, 4.562, 12.118], [-1.66, 4.544, 12.128], [-15.321, 4.916, 12.128], [-15.936, 5.129, 13.946], [-30.834, 3.952, 14.487], [-20.298, 5.4, 14.482], [-18.206, 4.237, 14.013], [-16.079, 7.551, 14.575], [-30.824, 6.348, 14.53], [-24.639, 5.194, 13.979], [-22.365, 4.294, 13.994], [-20.282, 7.779, 14.52], [-18.163, 6.535, 14.644], [-28.745, 5.098, 14.025], [-26.67, 3.973, 14.496], [-24.494, 7.646, 14.608], [-22.409, 6.621, 14.616], [-28.75, 7.525, 14.673], [-26.667, 6.38, 14.524], [-16.831, 6.442, 16.536], [-31.688, 5.215, 16.433], [-21.059, 6.474, 16.521], [-18.975, 5.253, 16.479], [-16.901, 8.871, 16.32], [-31.626, 7.621, 16.511], [-25.29, 6.42, 16.476], [-23.24, 5.226, 16.307], [-21.129, 8.878, 16.435], [-18.965, 7.683, 16.508], [-29.538, 6.396, 16.528], [-27.457, 5.225, 16.441], [-25.311, 8.849, 16.481], [-23.183, 7.66, 16.551], [-29.533, 8.831, 16.48], [-27.378, 7.618, 16.539], [-17.586, 7.637, 18.488], [-15.474, 6.442, 18.488], [-21.811, 7.637, 18.488], [-19.698, 6.442, 18.488], [-17.586, 5.247, 18.488], [-15.474, 4.052, 18.488], [-26.036, 7.637, 18.488], [-23.923, 6.442, 18.488], [-21.811, 5.247, 18.488], [-19.698, 4.052, 18.488], [-30.26, 7.637, 18.488], [-28.148, 6.442, 18.488], [-26.036, 5.247, 18.488], [-23.923, 4.052, 18.488], [-30.26, 5.247, 18.488], [-28.148, 4.052, 18.488], [-16.178, 5.247, 20.489], [-30.964, 4.052, 20.489], [-20.403, 5.247, 20.489], [-18.29, 4.052, 20.489], [-16.178, 7.637, 20.489], [-30.964, 6.442, 20.489], [-24.627, 5.247, 20.489], [-22.515, 4.052, 20.489], [-20.403, 7.637, 20.489], [-18.29, 6.442, 20.489], [-28.852, 5.247, 20.489], [-26.74, 4.052, 20.489], [-24.627, 7.637, 20.489], [-22.515, 6.442, 20.489], [-28.852, 7.637, 20.489], [-26.74, 6.442, 20.489]]}, "structure_relaxed_by_DFT": {"cell_angstrom": [[0.0, 4.78, 0.0], [-16.899, 0.0, 0.0], [0.0, 0.0, 25.989]], "elements": ["Ca", "Ca", "Ca", "Ca", "Ca", "O", "O", "O", "O", "O", "Ca", "Ca", "Ca", "Ca", "Ca", "O", "O", "O", "O", "O", "Ca", "Ca", "Ca", "Ca", "Ca", "O", "O", "O", "O", "O", "Ca", "Ca", "Ca", "Ca", "Ca", "O", "O", "O", "O", "O", "Ca", "Ca", "Ca", "Ca", "Ca", "O", "O", "O", "O", "O", "Ni", "Ni", "Ni", "Ni", "Ni", "Ni", "Ni", "Ni", "Ni", "Ni", "Ni", "Ni", "Ni", "Ni", "Ni", "Ni", "Ni", "Ni", "Ni", "Ni", "Ni", "Ni", "Ni", "Ni", "Ni", "Ni", "Ni", "Ni", "Ni", "Ni", "Ni", "Ni", "Ni", "Ni", "Ni", "Ni", "Ni", "Ni", "Ni", "Ni", "Ni", "Ni", "Ni", "Ni", "Ni", "Ni", "Ni", "Ni", "Ni", "Ni", "Ni", "Ni", "Ni", "Ni", "Ni", "Ni", "Ni", "Ni", "Ni", "Ni", "Ni", "Ni", "Ni", "Ni"], "positions_angstrom": [[-11.832, 2.391, 5.5], [-8.452, 2.391, 5.5], [-5.073, 2.391, 5.5], [-1.693, 2.391, 5.5], [-15.212, 2.391, 5.5], [-11.828, 4.779, 5.531], [-8.449, 4.779, 5.531], [-5.069, 4.779, 5.531], [-1.689, 4.779, 5.531], [-15.208, 4.779, 5.531], [-13.518, 4.778, 7.042], [-10.138, 4.778, 7.042], [-6.759, 4.778, 7.042], [-3.379, 4.778, 7.042], [-16.898, 4.778, 7.042], [-13.52, 2.39, 7.043], [-10.14, 2.39, 7.043], [-6.76, 2.39, 7.043], [-3.38, 2.39, 7.043], [-0.001, 2.39, 7.043], [-11.829, 2.39, 8.796], [-8.45, 2.39, 8.796], [-5.07, 2.39, 8.796], [-1.69, 2.39, 8.796], [-15.209, 2.39, 8.796], [-11.829, 0.0, 8.796], [-8.45, 0.0, 8.796], [-5.07, 0.0, 8.796], [-1.69, 0.0, 8.796], [-15.209, 0.0, 8.796], [-13.54, 0.071, 10.512], [-10.121, 0.074, 10.518], [-6.748, -0.017, 10.479], [-3.382, -0.108, 10.527], [-16.916, -0.021, 10.47], [-13.53, 2.46, 10.481], [-10.128, 2.462, 10.486], [-6.756, 2.376, 10.457], [-3.381, 2.285, 10.481], [-0.006, 2.372, 10.452], [-11.832, 2.522, 12.056], [-8.434, 2.502, 12.064], [-5.074, 2.222, 12.052], [-1.683, 2.215, 12.052], [-15.226, 2.495, 12.054], [-11.833, 4.93, 12.079], [-8.356, 4.917, 12.13], [-5.101, 4.573, 12.135], [-1.666, 4.566, 12.12], [-15.31, 4.909, 12.106], [-15.971, 5.156, 13.971], [-30.852, 3.993, 14.539], [-20.31, 5.335, 14.522], [-18.223, 4.19, 14.056], [-16.086, 7.577, 14.598], [-30.84, 6.389, 14.572], [-24.639, 5.196, 14.004], [-22.386, 4.215, 14.056], [-20.292, 7.705, 14.561], [-18.156, 6.51, 14.638], [-28.76, 5.134, 14.033], [-26.673, 4.006, 14.547], [-24.506, 7.633, 14.618], [-22.434, 6.554, 14.625], [-28.756, 7.555, 14.657], [-26.664, 6.414, 14.575], [-16.832, 6.437, 16.56], [-31.656, 5.231, 16.484], [-21.07, 6.46, 16.549], [-18.958, 5.25, 16.503], [-16.875, 8.86, 16.399], [-31.633, 7.632, 16.547], [-25.29, 6.431, 16.517], [-23.217, 5.239, 16.397], [-21.097, 8.862, 16.475], [-18.956, 7.669, 16.532], [-29.522, 6.414, 16.554], [-27.433, 5.236, 16.493], [-25.293, 8.851, 16.508], [-23.177, 7.663, 16.565], [-29.523, 8.838, 16.515], [-27.395, 7.634, 16.569], [-17.569, 7.642, 18.536], [-15.456, 6.447, 18.536], [-21.794, 7.642, 18.536], [-19.681, 6.447, 18.536], [-17.569, 5.252, 18.536], [-15.456, 4.057, 18.536], [-26.018, 7.642, 18.536], [-23.906, 6.447, 18.536], [-21.794, 5.252, 18.536], [-19.681, 4.057, 18.536], [-30.243, 7.642, 18.536], [-28.131, 6.447, 18.536], [-26.018, 5.252, 18.536], [-23.906, 4.057, 18.536], [-30.243, 5.252, 18.536], [-28.131, 4.057, 18.536], [-16.16, 5.252, 20.538], [-30.947, 4.057, 20.538], [-20.385, 5.252, 20.538], [-18.273, 4.057, 20.538], [-16.16, 7.642, 20.538], [-30.947, 6.447, 20.538], [-24.61, 5.252, 20.538], [-22.498, 4.057, 20.538], [-20.385, 7.642, 20.538], [-18.273, 6.447, 20.538], [-28.835, 5.252, 20.538], [-26.722, 4.057, 20.538], [-24.61, 7.642, 20.538], [-22.498, 6.447, 20.538], [-28.835, 7.642, 20.538], [-26.722, 6.447, 20.538]]}, "run_times": ["search of a film's placings with PET-MAD (114 atoms): 82 s on 16 vCPUs (Intel Xeon).", "r²SCAN+rVV10 relaxation of a slab (114 atoms): 481 s on 60 vCPUs (AMD EPYC).", "r²SCAN+rVV10 relaxation of a slab, 4 runs (50 to 64 atoms): 44 to 4,546 s each on 16 vCPUs (Intel Xeon).", "r²SCAN+rVV10 levels of a slab (114 atoms): 149 s on 60 vCPUs (AMD EPYC)."]}